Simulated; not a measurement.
{"formula": "BaAsSe3", "space_group": "P2_1/c", "property": "refractive index and optical absorption", "method": {"name": "r²SCAN+rVV10 by independent particles, moved to HSE06's gap, without excitons, local fields, phonons or spin–orbit coupling", "program": "dft", "known_error": "In our tests on 54 crystals with direct gaps over 1.2 eV, it missed the refractive index measured below the gap by 3% on average, while Abbe numbers were about a quarter too high, and absorption near the edge was often only half the measured."}, "notes": ["The onsets share the error of HSE06's gap. In our tests on 150 semiconductors to which it gave 1 to 4 eV, HSE06 missed the measured gap by 0.3 eV on average, and was up to about 1 eV too narrow in ionic ones.", "Coordinates of k are in the reciprocal axes of the conventional cell.", "The remaining notes are on the crystal's structure and ground state.", "The gap in r²SCAN+rVV10 is typically 20 to 30% too narrow, by our tests."], "structure": {"cell": {"a": 7.187, "b": 8.158, "c": 12.392, "beta": 124.15}, "sites": [["Ba", "4e", 0.207, 0.1025, 0.2495], ["As", "4e", 0.1257, 0.614, 0.067], ["Se", "4e", 0.1269, 0.1938, 0.9536], ["Se", "4e", 0.2936, 0.7083, 0.965], ["Se", "4e", 0.3602, 0.5047, 0.2722]], "relaxed_in": "r²SCAN+rVV10", "starting_structure": "a calculated one from the Alexandria database"}, "values": {"refractive_index_at_long_wavelengths": 2.57, "electronic_permittivity": 6.62, "refractive_index_at_589_nm": 2.89, "refractive_index_at_589_nm_by_polarisation": {"along b": 2.86, "at 16° from a": 2.88, "at 50° from c": 2.94}, "birefringence_at_long_wavelengths": 0.093, "birefringence_at_589_nm": 0.085, "abbe_number": null, "onset_of_direct_absorption_at_1_per_μm_eV": 2.56, "onset_above_band_gap_eV": 0.14, "onset_of_direct_absorption_at_10_per_μm_eV": 2.63, "direct_absorption_at_589_nm_per_μm": 0, "efficiency_of_an_ideal_solar_cell_0.5_μm_thick_by_direct_absorption_percent": 10.7}, "ground_state": {"method": "r²SCAN+rVV10", "program": "dft", "energy_above_hull_meV_per_atom": 11, "magnetic_order": "none"}, "notes_on_the_results": {"notes": ["Every transition is moved up by 0.60 eV, which makes the least direct gap 2.55 eV, as in HSE06. The band gap in HSE06 is 2.42 eV, and without phonons nothing is absorbed between the two.", "The transition across r²SCAN+rVV10's least direct gap, at the zone-boundary point k = (0.5, 0, 0), is weak: its Kane energy 2|p|²/m is 0.11 eV, as a mean over polarisations. The first transition at that point whose mean Kane energy is 1 eV or more lies 0.38 eV higher. But absorption is strong just above that gap, so the transition across the least direct gap doesn't describe the edge.", "The polarisations' onsets lie close together: their spread, from where one reaches 1 per μm to where all do, is 0.05 eV.", "Up to 10 eV, the mean ε₂, smoothed by 0.1 eV, has peaks of 6.3 at 2.8 eV, 10 at 6.2 eV and 8.6 at 7.6 eV.", "The mean index rises by 0.6727 from 656 to 486 nm, for an Abbe number of 2.8, which doesn't count, since the crystal absorbs at or near those wavelengths.", "Sunlight (AM1.5G) offers 7.3 mA/cm² above the band gap of 2.42 eV, of which a film 500 nm thick on a mirror, with no reflection at its front, absorbs 5.5 by direct transitions. With only the radiative loss of a perfect absorber with that gap, a film's efficiency would be 10.7%."]}, "run_times": {"this_property": ["HSE06 single point with band energies (20 atoms, 24 k-points, bands at 7 k-points): 40 s on 32 vCPUs (AMD EPYC).", "r²SCAN+rVV10 single point with independent-particle optics (20 atoms, 36 k-points, 271 bands, k·p interpolation between the k-points): 69 s on 16 vCPUs (AMD EPYC).", "r²SCAN+rVV10 single point with independent-particle optics (20 atoms, 36 k-points, 1 k-point for the optics, 58 empty bands): 26 s on 16 vCPUs (AMD EPYC).", "Together these used 47 vCPU-minutes."]}}